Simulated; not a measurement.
{"series": "Ions by the loss of F from RhFₙ, in the gas", "what_changes": "the number of F ligands, n", "about": "These values are gathered from the members' own records, and the series may have further members that aren't given here. A pair of members is compared in the methods that have both. The methods disagree on it if two put it in opposite orders, each by more than any stated margin, and it's otherwise too close to tell if one is within that margin. Signs are counted likewise. A percentage is null where the mean size is within the margin. Agreement between methods doesn't show that they're right.", "quantities": [{"quantity": "the threshold at 0 K of dissociative attachment, with the electron on what is lost, in eV", "methods_and_checks": ["A threshold is the least energy that an electron has to bring for the parts at rest, with no barrier or resonance calculated, and a negative one means that the step gives out energy. Single points in PySCF, in a triple-zeta basis with diffuse functions (quadruple zeta for CCSD(T)), on ωB97X-D3(BJ) structures, with a shared spin–orbit shift and, unless the value is vertical, zero-point energy. A member may never have been made. Each ion has the lowest form that any start reached. Other isomers weren't searched for, and may lie lower. Thresholds of attachment aren't checked against measurements."], "members": [{"member": "e⁻ + RhF → Rh + F⁻", "note": "In r²SCAN-D4, RhF slid away from the electronic state that it started in. The doublet of Rh lies too close to its quartet to be sure of its spin. Its own record has more doubts.", "ωB97M-V": 0.9, "PBE0-D3(BJ)": 0.63, "r²SCAN-D4": 0.75, "B2GP-PLYP-D3(BJ)": 0.55, "CCSD(T)": 0.61}, {"member": "e⁻ + RhF2 → RhF + F⁻", "note": "In r²SCAN-D4, RhF slid away from the electronic state that it started in.", "ωB97M-V": 0.98, "PBE0-D3(BJ)": 1.18, "r²SCAN-D4": 1.33, "B2GP-PLYP-D3(BJ)": 1.01, "CCSD(T)": 1.14}, {"member": "e⁻ + RhF3 → RhF2 + F⁻", "ωB97M-V": -0.94, "PBE0-D3(BJ)": -0.7, "r²SCAN-D4": -0.19, "B2GP-PLYP-D3(BJ)": -0.89, "CCSD(T)": -0.83}, {"member": "e⁻ + RhF4 → RhF3 + F⁻", "ωB97M-V": -0.8, "PBE0-D3(BJ)": -0.49, "r²SCAN-D4": 0.05, "B2GP-PLYP-D3(BJ)": -0.63, "CCSD(T)": -0.66}, {"member": "e⁻ + RhF5 → RhF4 + F⁻", "ωB97M-V": -1.95, "PBE0-D3(BJ)": -1.78, "r²SCAN-D4": -1.43, "B2GP-PLYP-D3(BJ)": -1.86, "CCSD(T)": -1.92}, {"member": "e⁻ + RhF6 → RhF5 + F⁻", "note": "ωB97M-V lies 0.45 eV outside the other functionals' range for this value, so the main value is unsure. In smaller compounds of transition metals where it did so, CCSD(T) usually lay towards the others.", "ωB97M-V": -1.74, "PBE0-D3(BJ)": -1.29, "r²SCAN-D4": -0.56, "B2GP-PLYP-D3(BJ)": -1.18}], "agreement": {"margin": 0.05, "all methods": {"on_each_member's_sign": {"agree": 5, "disagree": 0, "too_close_to_tell": 1}, "on_each_pair's_order": {"agree": 15, "disagree": 0}}, "PBE0-D3(BJ) against ωB97M-V": {"on_each_member's_sign": {"agree": 6, "disagree": 0}, "on_each_pair's_order": {"agree": 15, "disagree": 0}, "mean_difference": 0.183, "mean_absolute_difference_as_percent_of_the_mean_size": 22.4, "mean_absolute_difference_in_changes_between_members_as_percent_of_their_mean_size": 17.9}, "r²SCAN-D4 against ωB97M-V": {"on_each_member's_sign": {"agree": 5, "disagree": 0, "too_close_to_tell": 1}, "on_each_pair's_order": {"agree": 15, "disagree": 0}, "mean_difference": 0.583, "mean_absolute_difference_as_percent_of_the_mean_size": 52.0, "mean_absolute_difference_in_changes_between_members_as_percent_of_their_mean_size": 36.9}, "B2GP-PLYP-D3(BJ) against ωB97M-V": {"on_each_member's_sign": {"agree": 6, "disagree": 0}, "on_each_pair's_order": {"agree": 15, "disagree": 0}, "mean_difference": 0.0917, "mean_absolute_difference_as_percent_of_the_mean_size": 17.1, "mean_absolute_difference_in_changes_between_members_as_percent_of_their_mean_size": 22.1}, "CCSD(T) against ωB97M-V": {"on_each_member's_sign": {"agree": 5, "disagree": 0}, "on_each_pair's_order": {"agree": 10, "disagree": 0}, "mean_difference": 0.03, "mean_absolute_difference_as_percent_of_the_mean_size": 13.1, "mean_absolute_difference_in_changes_between_members_as_percent_of_their_mean_size": 13.1}}}, {"quantity": "the threshold at 0 K of dissociative ionisation, in eV", "methods_and_checks": ["A threshold is the least energy that an electron has to bring for the parts at rest, with no barrier or resonance calculated, and a negative one means that the step gives out energy. Single points in PySCF, in a triple-zeta basis with diffuse functions (quadruple zeta for CCSD(T)), on ωB97X-D3(BJ) structures, with a shared spin–orbit shift and, unless the value is vertical, zero-point energy. A member may never have been made. Each ion has the lowest form that any start reached. Other isomers weren't searched for, and may lie lower. The check that follows covers only the members that are marked as within it. On 16 measured thresholds of dissociative ionisation (of halomethanes, three hydrides and three carbonyls), ωB97M-V is off by a mean of 0.25 eV (2.1%), which passes the limit of 3% that was set beforehand, as do its trends."], "members": [{"member": "e⁻ + RhF → Rh⁺ + F + 2 e⁻", "note": "In r²SCAN-D4, RhF slid away from the electronic state that it started in. One determinant may give only part of the spin–orbit lowering of the free Rh⁺, so thresholds that produce it may be too high.", "ωB97M-V": 11.34, "PBE0-D3(BJ)": 11.37, "r²SCAN-D4": 11.74, "B2GP-PLYP-D3(BJ)": 11.3, "CCSD(T)": 11.39}, {"member": "e⁻ + RhF2 → RhF⁺ + F + 2 e⁻", "ωB97M-V": 13.48, "PBE0-D3(BJ)": 13.46, "r²SCAN-D4": 13.62, "B2GP-PLYP-D3(BJ)": 13.53, "CCSD(T)": 13.59}, {"member": "e⁻ + RhF3 → RhF2⁺ + F + 2 e⁻", "ωB97M-V": 13.18, "PBE0-D3(BJ)": 13.21, "r²SCAN-D4": 13.59, "B2GP-PLYP-D3(BJ)": 13.23, "CCSD(T)": 13.34}, {"member": "e⁻ + RhF4 → RhF3⁺ + F + 2 e⁻", "note": "The methods disagree on the spin of RhF3⁺: the quartet is lower in PBE0-D3(BJ) and r²SCAN-D4, by up to 0.16 eV. The relaxed RhF3⁺ is taken as the doublet in every method.", "ωB97M-V": 14.18, "PBE0-D3(BJ)": 14.25, "r²SCAN-D4": 14.62, "B2GP-PLYP-D3(BJ)": 14.14, "CCSD(T)": 14.24}, {"member": "e⁻ + RhF5 → RhF4⁺ + F + 2 e⁻", "note": "The methods disagree on the spin of RhF4⁺: the triplet is lower in r²SCAN-D4, by up to 0.02 eV. The relaxed RhF4⁺ is taken as the singlet in every method.", "ωB97M-V": 13.75, "PBE0-D3(BJ)": 13.86, "r²SCAN-D4": 14.15, "B2GP-PLYP-D3(BJ)": 13.76, "CCSD(T)": 13.77}, {"member": "e⁻ + RhF6 → RhF5⁺ + F + 2 e⁻", "ωB97M-V": 14.58, "PBE0-D3(BJ)": 14.52, "r²SCAN-D4": 14.74, "B2GP-PLYP-D3(BJ)": 14.75}], "agreement": {"margin": 0.05, "all methods": {"on_each_member's_sign": {"agree": 6, "disagree": 0}, "on_each_pair's_order": {"agree": 14, "disagree": 0, "too_close_to_tell": 1}}, "PBE0-D3(BJ) against ωB97M-V": {"on_each_member's_sign": {"agree": 6, "disagree": 0}, "on_each_pair's_order": {"agree": 15, "disagree": 0}, "mean_difference": 0.0267, "mean_absolute_difference_as_percent_of_the_mean_size": 0.4, "mean_absolute_difference_in_changes_between_members_as_percent_of_their_mean_size": 5.8}, "r²SCAN-D4 against ωB97M-V": {"on_each_member's_sign": {"agree": 6, "disagree": 0}, "on_each_pair's_order": {"agree": 14, "disagree": 0, "too_close_to_tell": 1}, "mean_difference": 0.325, "mean_absolute_difference_as_percent_of_the_mean_size": 2.4, "mean_absolute_difference_in_changes_between_members_as_percent_of_their_mean_size": 11.6}, "B2GP-PLYP-D3(BJ) against ωB97M-V": {"on_each_member's_sign": {"agree": 6, "disagree": 0}, "on_each_pair's_order": {"agree": 15, "disagree": 0}, "mean_difference": 0.0333, "mean_absolute_difference_as_percent_of_the_mean_size": 0.4, "mean_absolute_difference_in_changes_between_members_as_percent_of_their_mean_size": 7.0}, "CCSD(T) against ωB97M-V": {"on_each_member's_sign": {"agree": 5, "disagree": 0}, "on_each_pair's_order": {"agree": 10, "disagree": 0}, "mean_difference": 0.08, "mean_absolute_difference_as_percent_of_the_mean_size": 0.6, "mean_absolute_difference_in_changes_between_members_as_percent_of_their_mean_size": 5.4}}}, {"quantity": "the threshold at 0 K of dissociative attachment, with the electron on what remains, in eV", "methods_and_checks": ["A threshold is the least energy that an electron has to bring for the parts at rest, with no barrier or resonance calculated, and a negative one means that the step gives out energy. Single points in PySCF, in a triple-zeta basis with diffuse functions (quadruple zeta for CCSD(T)), on ωB97X-D3(BJ) structures, with a shared spin–orbit shift and, unless the value is vertical, zero-point energy. A member may never have been made. Each ion has the lowest form that any start reached. Other isomers weren't searched for, and may lie lower. Thresholds of attachment aren't checked against measurements."], "members": [{"member": "e⁻ + RhF → Rh⁻ + F", "note": "ωB97M-V is 0.41 eV from CCSD(T) for this value, so the main value is unsure. In r²SCAN-D4, RhF slid away from the electronic state that it started in. Its own record has more doubts.", "ωB97M-V": 3.23, "PBE0-D3(BJ)": 2.94, "r²SCAN-D4": 3.02, "B2GP-PLYP-D3(BJ)": 2.93, "CCSD(T)": 2.82}, {"member": "e⁻ + RhF2 → RhF⁻ + F", "note": "The methods disagree on the spin of RhF⁻: the doublet is lower in ωB97M-V, by up to 0.05 eV. The relaxed RhF⁻ is taken as the quartet in every method. In r²SCAN-D4, RhF⁻ slid away from the electronic state that it started in.", "ωB97M-V": 3.23, "PBE0-D3(BJ)": 3.12, "r²SCAN-D4": 3.19, "B2GP-PLYP-D3(BJ)": 3.1, "CCSD(T)": 3.14}, {"member": "e⁻ + RhF3 → RhF2⁻ + F", "ωB97M-V": -0.11, "PBE0-D3(BJ)": 0.1, "r²SCAN-D4": 0.54, "B2GP-PLYP-D3(BJ)": -0.17, "CCSD(T)": -0.15}, {"member": "e⁻ + RhF4 → RhF3⁻ + F", "note": "The methods disagree on the spin of RhF3⁻: the quartet is lower in B2GP-PLYP-D3(BJ), by up to 0.04 eV. The relaxed RhF3⁻ is taken as the doublet in every method. CCSD(T) is unsure, since its triples move it by 0.69 eV for this value.", "ωB97M-V": -1.18, "PBE0-D3(BJ)": -0.66, "r²SCAN-D4": 0.2, "B2GP-PLYP-D3(BJ)": -0.81, "CCSD(T)": -0.9}, {"member": "e⁻ + RhF5 → RhF4⁻ + F", "note": "CCSD(T) is unsure, since its triples move it by 0.91 eV for this value.", "ωB97M-V": -3.73, "PBE0-D3(BJ)": -3.33, "r²SCAN-D4": -2.52, "B2GP-PLYP-D3(BJ)": -3.36, "CCSD(T)": -3.59}, {"member": "e⁻ + RhF6 → RhF5⁻ + F", "note": "ωB97M-V lies 0.74 eV outside the other functionals' range for this value, so the main value is unsure. In smaller compounds of transition metals where it did so, CCSD(T) usually lay towards the others.", "ωB97M-V": -4.44, "PBE0-D3(BJ)": -3.7, "r²SCAN-D4": -2.43, "B2GP-PLYP-D3(BJ)": -3.54}], "agreement": {"margin": 0.05, "all methods": {"on_each_member's_sign": {"agree": 4, "disagree": 2}, "on_each_pair's_order": {"agree": 13, "disagree": 1, "too_close_to_tell": 1}}, "PBE0-D3(BJ) against ωB97M-V": {"on_each_member's_sign": {"agree": 5, "disagree": 1}, "on_each_pair's_order": {"agree": 14, "disagree": 0, "too_close_to_tell": 1}, "mean_difference": 0.245, "mean_absolute_difference_as_percent_of_the_mean_size": 14.3, "mean_absolute_difference_in_changes_between_members_as_percent_of_their_mean_size": 12.0}, "r²SCAN-D4 against ωB97M-V": {"on_each_member's_sign": {"agree": 4, "disagree": 2}, "on_each_pair's_order": {"agree": 13, "disagree": 1, "too_close_to_tell": 1}, "mean_difference": 0.833, "mean_absolute_difference_as_percent_of_the_mean_size": 34.5, "mean_absolute_difference_in_changes_between_members_as_percent_of_their_mean_size": 26.4}, "B2GP-PLYP-D3(BJ) against ωB97M-V": {"on_each_member's_sign": {"agree": 6, "disagree": 0}, "on_each_pair's_order": {"agree": 14, "disagree": 0, "too_close_to_tell": 1}, "mean_difference": 0.192, "mean_absolute_difference_as_percent_of_the_mean_size": 13.4, "mean_absolute_difference_in_changes_between_members_as_percent_of_their_mean_size": 13.2}, "CCSD(T) against ωB97M-V": {"on_each_member's_sign": {"agree": 5, "disagree": 0}, "on_each_pair's_order": {"agree": 9, "disagree": 0, "too_close_to_tell": 1}, "mean_difference": -0.024, "mean_absolute_difference_as_percent_of_the_mean_size": 8.4, "mean_absolute_difference_in_changes_between_members_as_percent_of_their_mean_size": 8.8}}}]}